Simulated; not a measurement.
{"formula": "MoMnRh6", "space_group": "P4/mmm", "property": "relaxed structure and formation energy", "method": {"name": "r²SCAN", "program": "dft", "known_error": "On magnetic metals in our tests, it missed measured formation enthalpies by 0.08 eV per atom and volumes by 2% on average. Its competing phases and elements may have used any of our builds. Put on one zero, their energies agreed within 0.13 meV per atom in nine of ten, but about one magnetic run in fifty ended in another state."}, "notes": ["A learned potential took the relaxation's first steps, and DFT finished it. No distortion of lower symmetry was looked for, except any that an order of spins or orbitals brings, so the crystal may be unstable against one.", "The hull is built from a list of measured and predicted phases of these elements, in the same method. Most of those were relaxed by a learned potential and then loosely by DFT, which in a few left the potential's cell as it was.", "In our tests the cohesive energies of 22 transition metals missed by 0.4 eV per atom on average, and a compound carries its elements' errors in proportion.", "The states at the Fermi level are averaged over about 0.1 eV.", "A label such as Rh1 counts that element's sites, in the structure's order.", "The formation energy is relative to bcc Mo, antiferromagnetic δ-Mn (lower in r²SCAN than its usual form) and fcc Rh.", "Our list of phases has no other structure of this formula, so none was compared.", "r²SCAN can give a metal moments that are too large, or that the real one lacks, and can choose the wrong order."], "caution": "Some of these results are doubtful; see the notes after them.", "values": {"formation_energy_eV_per_atom": -0.266, "energy_above_hull_meV_per_atom": 0, "cohesive_energy_eV_per_atom": 5.45, "band_gap_eV": 0.0, "states_at_fermi_level_per_eV_per_atom": 0.66, "unenhanced_sommerfeld_coefficient_mJ_per_K2_per_mol_of_atoms": 1.57, "density_g_per_cm3": 11.48, "volume_Å3_per_atom": 13.9, "magnetic_order": "antiferromagnetic", "kind_of_order_is_decided_in_this_method": true, "net_moment_μB_per_formula_unit": 0.0, "dimensions_of_bonding": 3, "is_polar": false, "nearest_neighbours_Å": {"Rh–Rh": 2.67, "Mo–Rh": 2.68, "Mn–Rh": 2.7}, "neighbours": {"Mo": "12 Rh (8 at 2.68 and 4 at 2.70 Å) [cuboctahedron]", "Mn": "12 Rh (4 at 2.70 and 8 at 2.71 Å) [cuboctahedron]", "Rh1": "8 Rh at 2.70 Å, 2 Mo at 2.70 Å and 2 Mn at 2.70 Å [cuboctahedron]", "Rh2": "8 Rh (2 at 2.67, 4 at 2.70 and 2 at 2.73 Å), 2 Mo at 2.68 Å and 2 Mn at 2.71 Å [cuboctahedron]"}, "shortest_distances_of_other_pairs_Å": {"Mo–Mo": 3.82, "Mn–Mn": 3.82, "Mo–Mn": 3.82}, "lowest_mixture_of_other_formulas": [{"formula": "MoRh8", "space_group": "I4/mmm", "share_of_atoms": 0.45, "formation_energy_eV_per_atom": -0.137, "structure_is_from": "OQMD"}, {"formula": "MoRh3", "space_group": "P6_3/mmc", "share_of_atoms": 0.3, "formation_energy_eV_per_atom": -0.262, "structure_is_from": "the Materials Project"}, {"formula": "MnRh", "space_group": "Pm-3m", "share_of_atoms": 0.25, "formation_energy_eV_per_atom": -0.42, "structure_is_from": "the Materials Project"}], "energy_above_that_mixture_meV_per_atom": -21}, "structure": {"cell": {"a": 5.398, "c": 3.815}, "sites": [["Mo", "1a", 0, 0, 0], ["Mn", "1c", 0.5, 0.5, 0], ["Rh", "2f", 0, 0.5, 0], ["Rh", "4k", 0.2472, 0.2472, 0.5]], "relaxed_in": "r²SCAN", "before_relaxation": {"source": "a calculated one from the Alexandria database", "space_group": "P4/mmm", "cell": {"a": 5.437, "c": 3.848}, "sites": [["Mo", "1a", 0, 0, 0], ["Mn", "1c", 0.5, 0.5, 0], ["Rh", "2f", 0, 0.5, 0], ["Rh", "4k", 0.2485, 0.2485, 0.5]]}}, "notes_on_the_results": {"notes": ["The relaxed crystal is itself among the listed phases, one from Alexandria.", "A non-collinear magnetic order, of which none was calculated, is likely to be lower."]}, "run_times": {"relaxation_and_ground_state": ["The learned potential PET-OMat, first guess at the structure, which DFT may not use (8 atoms): 9 s on 4 vCPUs (AMD EPYC).", "r²SCAN single point, 8 runs (spin-polarised): from 7 s (8 atoms, 72 k-points) to 30 s (8 atoms, 1,024 k-points) on 4 vCPUs (AMD EPYC), summing to 2.8 min.", "r²SCAN single point, 6 runs (spin-polarised): from 13 s (16 atoms, 192 k-points, light settings) to 60 s (32 atoms, 256 k-points) on 16 vCPUs (AMD EPYC), summing to 2.9 min.", "r²SCAN relaxation, 4 runs (spin-polarised): from 12 s (8 atoms, 350 k-points, 5 steps) to 47 s (16 atoms, 512 k-points, 3 steps) on 16 vCPUs (AMD EPYC), summing to 2.2 min.", "r²SCAN single point with band energies (32 atoms, 256 k-points, bands at 69 k-points, spin-polarised): 2.0 min on 16 vCPUs (AMD EPYC).", "Together these used 2.1 vCPU-hours."]}}